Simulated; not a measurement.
{"formula": "Ba2SrS3", "space_group": "P-3m1", "property": "Seebeck coefficient against doping and temperature", "of": {"carriers": "electrons"}, "method": {"name": "Boltzmann equation at a constant relaxation time, on r²SCAN's bands with spin–orbit coupling and without rVV10", "program": "The DFT code and BoltzTraP2 26.3.1", "known_error": "In our only tests with gaps over 1 eV in r²SCAN, on three oxides and TiCoSb, whose gaps reach 2.2 eV, it fell short of all 14 measured coefficients, typically by a third. Our checks add no k-points between the lines that a note describes, so a value can occasionally be off by several times what they show, above all where many bands cross near an edge, as in a supercell."}, "notes": ["Each mass is that of one parabolic band with as many electrons and the same conductivity or Seebeck coefficient.", "The values without an axis are for grains of all orientations side by side.", "While one sign of carrier conducts, the coefficient depends on how the relaxation time changes with energy, and not on its length. The second set of values has scattering in proportion to the density of states, which in doped crystals missed measurements by more, nearly always falling short, and sometimes had the wrong sign.", "The highest power factor is sought among the dopings of 10¹⁷ to 10²¹ per cm³ that give the coefficient the carriers' own sign, and leave the Fermi level within 0.5 eV of the gap.", "Doping only moves the Fermi level in the static crystal's bands, which is crude at 10²¹ per cm³. Phonon drag and polarons are left out, and whether the crystal can be so doped or so heated isn't calculated.", "The remaining notes are on the crystal's structure and ground state.", "The gap in r²SCAN+rVV10 is typically 20 to 30% too narrow, by our tests."], "structure": {"cell": {"a": 4.427, "c": 10.878}, "sites": [["Ba", "2d", "1/3", "2/3", 0.3271], ["Sr", "1a", 0, 0, 0], ["S", "1b", 0, 0, 0.5], ["S", "2d", "1/3", "2/3", 0.8457]], "relaxed_in": "r²SCAN+rVV10", "starting_structure": "a calculated one from the Open Quantum Materials Database"}, "values": {"net_doping_per_cm3": [1e+18, 1e+19, 1e+20, 1e+21], "seebeck_coefficient_microvolt_per_K": {"300 K": [-503, -307, -130, -33], "600 K": [-593, -395, -205, -63], "900 K": [-645, -447, -253, -89]}, "seebeck_coefficient_with_scattering_by_density_of_states_microvolt_per_K": {"300 K": [-458, -264, -97, -18], "600 K": [-547, -350, -164, -37], "900 K": [-598, -400, -208, -57]}, "seebeck_coefficient_by_axis_microvolt_per_K": {"a": {"300 K": [-503, -307, -130, -33], "600 K": [-593, -396, -206, -65], "900 K": [-647, -449, -255, -94]}, "c": {"300 K": [-503, -307, -130, -31], "600 K": [-592, -394, -204, -57], "900 K": [-641, -443, -249, -77]}}, "conductivity_over_relaxation_time_1e18_per_ohm_m_s": {"300 K": [0.063, 0.63, 6.2, 57], "600 K": [0.062, 0.62, 6.1, 57], "900 K": [0.06, 0.6, 6.0, 55]}, "conductivity_over_relaxation_time_by_axis_1e18_per_ohm_m_s": {"a": {"300 K": [0.064, 0.64, 6.3, 59], "600 K": [0.062, 0.62, 6.2, 58], "900 K": [0.061, 0.61, 6.1, 58]}, "c": {"300 K": [0.062, 0.62, 6.1, 55], "600 K": [0.06, 0.6, 5.9, 53], "900 K": [0.058, 0.58, 5.7, 50]}}, "fermi_level_above_the_conduction_band_bottom_eV": {"300 K": [-0.09, -0.02, 0.06, 0.32], "600 K": [-0.23, -0.11, 0.03, 0.31], "900 K": [-0.39, -0.21, -0.02, 0.3]}, "conductivity_mass_in_electron_masses": {"300 K": [0.45, 0.45, 0.45, 0.49], "600 K": [0.46, 0.46, 0.46, 0.5], "900 K": [0.47, 0.47, 0.47, 0.51]}, "seebeck_mass_in_electron_masses": {"300 K": [1.1, 1.1, 1.1, 1.1], "600 K": [1.1, 1.1, 1.1, 1.1], "900 K": [1.1, 1.1, 1.1, 1.0]}, "highest_power_factor_over_relaxation_time_1e10_W_per_m_K2_s": {"300 K": 11, "600 K": 29, "900 K": 50}, "doping_at_that_power_factor_per_cm3": {"300 K": 9e+19, "600 K": 3e+20, "900 K": 4e+20}, "seebeck_coefficient_at_that_power_factor_microvolt_per_K": {"300 K": -135, "600 K": -136, "900 K": -142}, "gap_of_these_bands_eV": 2.56}, "ground_state": {"method": "r²SCAN+rVV10", "program": "dft", "energy_above_hull_meV_per_atom": 12, "magnetic_order": "none"}, "notes_on_the_results": {"notes": ["The bands have a gap of 2.56 eV, against a gap of 2.59 eV without spin–orbit coupling.", "Within 0.3 eV of their bottom, the conduction bands have minima at M (3 valleys). Valleys with a barrier of under 15 meV between them count as one. Where two bands cross, the interpolation can make the crossing look like a valley.", "The sums count the calculated bands' states within 1.2 eV of the band edges, with BoltzTraP2's limit on the Fermi function's argument (fd._FD_XMAX) set to 60. For the second set, our script finds the mean squared velocity at each energy in bins of 0.005 meV, on up to eight randomly shifted k-meshes.", "BoltzTraP2 interpolated the bands from 579 k-points that symmetry leaves distinct, and misses further points near the edges by about 2 meV. The crystal's lattice planes lie up to 10.9 Å apart, so each k-point near a band edge was put on a line of 12 across the zone, at right angles to those planes. As a check, the sums were repeated with lines of half as many, and with a Fourier series that is smoother from one line to the next, each time with other random shifts. That changes the given tables of Seebeck coefficients and conductivities by 1% or less, with a coefficient's size taken as at least 86 μV/K and at most 500."]}, "run_times": {"this_property": ["r²SCAN single point, 2 runs (6 atoms): 6 s (75 k-points) and 10 s (243 k-points) on 4 vCPUs (AMD EPYC).", "r²SCAN single point with band energies, 2 runs (6 atoms, 75 k-points): 6 s (bands at 11 k-points) and 12 s (bands at 58 k-points) on 4 vCPUs (AMD EPYC).", "r²SCAN+SOC single point with band energies, 3 runs (6 atoms, 75 k-points): from 7 s (bands at 31 k-points) to 12 s (bands at 111 k-points) on 16 vCPUs (AMD EPYC), summing to 26 s.", "r²SCAN+SOC single point with band energies, 2 runs (6 atoms, 75 k-points): 43 s (bands at 175 k-points) and 2.0 min (bands at 176 k-points) on 4 vCPUs (Intel Xeon).", "BoltzTraP2, band interpolation and Boltzmann transport, 3 runs (6 atoms, 10 bands): from 17 s to 18 s (both of those: 579 irreducible k-points) on 4 vCPUs (AMD EPYC), summing to 53 s.", "BoltzTraP2, band interpolation and search for valleys (6 atoms, 10 bands, 234 irreducible k-points): 2 s on 4 vCPUs (Intel Xeon).", "Together these used 24 vCPU-minutes."]}}